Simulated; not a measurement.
{"formula": "K3BSe3", "space_group": "C2/c", "property": "spin–orbit splittings at the band edges", "method": {"name": "r²SCAN with spin–orbit coupling", "program": "dft", "known_error": "In our tests on 11 semiconductors with no atom heavier than tellurium, r²SCAN's split-off energies were typically 5% under the measured ones (in Carrier and Wei, arXiv:cond-mat/0403409), while its gaps are usually too narrow, and its spin splittings have had only one test against measurement (Sakano et al., arXiv:1205.3005)."}, "notes": ["The bands, and so the gap, were made self-consistent with spin–orbit coupling, with no atom moved.", "The crystal has an inversion, which with time reversal keeps every level twofold, so no band's spins are split.", "Coordinates of k are in the reciprocal axes of the conventional cell.", "The remaining notes are on the crystal's structure and ground state.", "The gap in r²SCAN+rVV10 is typically 20 to 30% too narrow, by our tests."], "structure": {"cell": {"a": 13.111, "b": 7.369, "c": 9.595, "beta": 115.82}, "sites": [["K", "4c", 0.25, 0.25, 0], ["K", "8f", 0.0991, 0.21, 0.5014], ["B", "4e", 0, 0.5779, 0.25], ["Se", "4e", 0, 0.8491, 0.25], ["Se", "8f", 0.1273, 0.4454, 0.2381]], "relaxed_in": "r²SCAN+rVV10", "starting_structure": "a calculated one from the Open Quantum Materials Database"}, "values": {"r²SCAN_gap_without_the_coupling_eV": 2.57, "r²SCAN_gap_with_the_coupling_eV": 2.56, "valence_top_at": "near k = (0, 0.67, 0)", "conduction_bottom_at": "near k = (0.43, 0.01, 0.31)", "valence_spin_splitting_meV": 0, "valence_spin_splitting_coefficient_α_eV_Å": 0, "conduction_spin_splitting_meV": 0, "conduction_spin_splitting_coefficient_α_eV_Å": 0}, "ground_state": {"method": "r²SCAN+rVV10", "program": "dft", "energy_above_hull_meV_per_atom": 12, "magnetic_order": "none"}, "notes_on_the_results": {"notes": ["Without the coupling, neither edge is a threefold level that lies clear of the other bands, so no split-off energy is given.", "The remaining notes are on the crystal's structure and ground state.", "The crystal lies 12 meV per atom above another structure of this formula, one built by analogy with a form of K₃BS₃, in space group P2_1/c."]}, "run_times": {"this_property": ["r²SCAN single point (14 atoms, 3×3×3 k-mesh): 10 s on 4 vCPUs (Intel Xeon).", "r²SCAN single point (14 atoms, 100 k-points): 12 s on 16 vCPUs (Intel Xeon).", "r²SCAN single point with band energies (14 atoms, 3×3×3 k-mesh, bands at 63 k-points): 10 s on 16 vCPUs (AMD EPYC).", "r²SCAN single point with band energies, 2 runs (14 atoms, 3×3×3 k-mesh): 22 s (bands at 11 k-points) and 26 s (bands at 26 k-points) on 4 vCPUs (Intel Xeon).", "r²SCAN+SOC single point with band energies (14 atoms, 3×3×3 k-mesh, with a search for the band edges over many further k-points): 24 s on 16 vCPUs (Intel Xeon).", "Together these used 16 vCPU-minutes."]}}